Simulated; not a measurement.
{"formula": "CaV3O5", "space_group": "P2_1/m", "property": "magnetic ground state among collinear orders", "method": {"name": "r²SCAN+U (U = 1 eV on V)", "program": "dft", "known_error": "On oxides and halides with a U in our tests, it told rightly whether a magnet has a net moment or is an antiferromagnet in 158 of 184, missed measured ordered moments by 0.3 μB on average, and gave an order to 10 of 11 that really have none. Its competing phases and elements may have used one too. Put on one zero, their energies agreed within 0.13 meV per atom in nine of ten, but about one magnetic run in fifty ended in another state."}, "notes": ["The moments are spins alone, and a site's is that within a sphere whose radius is about 0.4 of its atom's shortest bond.", "A label such as V1 counts that element's sites, in the structure's order.", "In our tests on oxides, the gap in r²SCAN with a U missed measured ones by 0.5 eV on average, and was about as often too wide as too narrow.", "With a U, an order of the d orbitals can distort a crystal far more than it really does."], "caution": "Some of these results are doubtful; see the notes after them.", "values": {"magnetic_order": "antiferromagnetic", "kind_of_order_is_decided_in_this_method": true, "net_moment_μB_per_formula_unit": 0.0, "site_moments_μB": {"V1": [2.0, -2.0], "V2": [1.52, -1.52]}, "list_of_orders": [{"order": "the ground state's order (spins opposed in all of the V1–V1 pairs at 3.03 Å, all of the V1–V2 pairs at 3.03 Å, half at 3.12 Å, none of the V2–V2 pairs at 3.51 Å and none of the V1–V2 pairs at 4.28 Å)", "energy_meV_per_magnetic_atom": -93}, {"order": "spins opposed in all of the V1–V1 pairs at 3.03 Å, all of the V1–V2 pairs at 3.03 Å, half at 3.12 Å, all of the V2–V2 pairs at 3.51 Å and none of the V1–V2 pairs at 4.28 Å", "energy_meV_per_magnetic_atom": -80}, {"order": "spins opposed in none of the V1–V1 pairs at 3.03 Å, all of the V1–V2 pairs at 3.03 Å, all at 3.12 Å, none of the V2–V2 pairs at 3.51 Å and all of the V1–V2 pairs at 4.28 Å", "energy_meV_per_magnetic_atom": -70}, {"order": "parallel spins", "energy_meV_per_magnetic_atom": 0}]}, "structure": {"cell": {"a": 3.021, "b": 12.601, "c": 5.171, "beta": 105.33}, "sites": [["Ca", "2e", 0.4722, 0.25, 0.9639], ["V", "2a", 0, 0, 0], ["V", "4f", 0.2716, 0.6089, 0.539], ["O", "2e", 0.8116, 0.25, 0.619], ["O", "4f", 0.0904, 0.1408, 0.2037], ["O", "4f", 0.3643, 0.0485, 0.7135]], "relaxed_in": "r²SCAN+U (U = 1 eV on V)", "starting_structure": "a calculated one from the Open Quantum Materials Database"}, "ground_state": {"method": "r²SCAN+U", "program": "dft", "energy_above_hull_meV_per_atom": 16}, "notes_on_the_results": {"notes": ["By their coarse meshes of k-points, the list's energies can be several meV off.", "The crystal's relaxation began in space group Cmcm with 18 atoms in the primitive cell, and didn't keep that symmetry.", "Spins are opposed in all of the V1–V2 pairs at 3.02 Å and in all of the V1–V1 pairs at 3.02 Å. The pairs that O bridges at over 140° are V–O–V at 4.21 Å (174°) and 4.33 Å (174°), all parallel.", "This is the lowest state found from 23 collinear starts. The list's distances and energies, per V, are from rougher runs with fewer k-points, on the structure to which parallel spins first relaxed. With the two compared states relaxed and with the full k-points, this state lies 109 meV per V below parallel spins. The list leaves out further states, from −62 up. In the list, the states at −70 and 0 are metals.", "Parallel spins gain 15.3 meV per V by a distortion that changes the crystal's symmetry, to which an opposed order led, and the comparison allows for that.", "The electrons with a U may settle in several states, and this is the lowest that a search found in this cell. The orbitals with a U have less symmetry than the starting structure, and the atoms were free to follow."]}}